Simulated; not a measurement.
{"formula": "TaCrB", "space_group": "Pnma", "property": "electric field gradients and quadrupole couplings", "method": {"name": "r²SCAN", "program": "dft", "known_error": "In our tests on 74 crystals, 83 quadrupole couplings of various elements lay typically 10% from the measured ones, and within 25% four times in five, though small ones can be far off."}, "notes": ["The gradients are for atoms at rest. Vzz is the tensor's principal value of largest size. A coupling is the size of eQVzz/h, for the isotope's tabulated quadrupole moment Q (Stone, IAEA, INDC(NDS)-0833, 2021).", "Spin–orbit coupling is left out, which can move the gradients at and beside Ta. In our tests it moved some heavy elements' by next to nothing, and Bi's in Bi₂Se₃ by over half.", "The remaining notes are on the crystal's structure and ground state.", "r²SCAN puts the magnetic metals Cr, Fe and Co too low in energy beside many of their compounds, so one that has been made can seem unstable, most of all where that element is among its competing phases."], "caution": "Some of these results are doubtful; see the notes after them.", "values": {"sites": {"Ta": {"Vzz_1e21_V_per_m2": 3.65, "asymmetry": 0.76, "isotope": "181Ta", "quadrupole_coupling_size_MHz": 280, "highest_NQR_line_MHz": 56.3}, "Cr": {"Vzz_1e21_V_per_m2": 3.16, "asymmetry": 0.45, "isotope": "53Cr", "quadrupole_coupling_size_MHz": 11.5, "highest_NQR_line_MHz": 5.93}, "B": {"Vzz_1e21_V_per_m2": -0.16, "asymmetry": 0.39, "Vzz_axis": "at 50° to its shortest bond (to Cr)", "isotope": "11B", "quadrupole_coupling_size_MHz": 0.157, "highest_NQR_line_MHz": 0.08}}}, "structure": {"cell": {"a": 6.001, "b": 3.127, "c": 7.249}, "sites": [["Ta", "4c", 0.0375, 0.25, 0.1712], ["Cr", "4c", 0.1335, 0.25, 0.5561], ["B", "4c", 0.2615, 0.25, 0.8621]], "relaxed_in": "r²SCAN", "starting_structure": "a guess, made by putting other elements into a known structure and scaling its cell"}, "ground_state": {"method": "r²SCAN", "program": "dft", "energy_above_hull_meV_per_atom": 71, "magnetic_order": "none"}, "notes_on_the_results": {"notes": ["By Löwdin's projections, B's p orbital along the axis of Vzz holds 0.96 electrons, and the two across it 0.92 each on average. These counts move charge from anions to cations, so they compare only between sites with like neighbours, and to about 0.03 electron. In our tests an imbalance of under 0.2 electron followed the gradient poorly.", "At Ta and Cr, a coarser mesh of k-points may change the gradient by up to a quarter, or by 0.04 × 10²¹ V/m² where it is small."]}, "run_times": {"this_property": ["r²SCAN single point with electric field gradients (12 atoms, 1,440 k-points): 14 s on 16 vCPUs (AMD EPYC).", "r²SCAN single point with electric field gradients (12 atoms, 660 k-points): 22 s on 4 vCPUs (AMD EPYC).", "r²SCAN single point (12 atoms, 660 k-points): 33 s on 4 vCPUs (AMD EPYC).", "Together these used 7.4 vCPU-minutes."]}}